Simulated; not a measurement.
{"material": "amorphous SiO₂/largely crystalline HfO₂ with an oxide layer of 75% Nd and 25% Sm", "family": "dipole layers between amorphous silica and largely crystalline hafnia", "design": {"dopant": "Sm", "codopant": "Nd", "share": 75}, "added_cations_1e14_per_cm2": {"Nd": 5.44, "Sm": 1.81}, "method": "Learned potentials made this structure. NEP89 quenched the two films, and PET-MAD relaxed them, and then, with every mass set to 25 u, melted the middle of the stack at 5000 K, held it at 3200 K for 4.5 ps, cooled it to 1400 K in 9 ps and then to 100 K, and relaxed it. r²SCAN in our DFT code at 500 eV (PAW, Γ point, dipole correction) then relaxed it for up to 12 steps, towards 0.12 eV/Å. Atoms tagged 0 stayed where the potentials put them, and those tagged 2 moved as one body. The undoped stacks' and crystalline oxides' values were calculated beforehand in our DFT code, with the same PAW files. A threshold shift is the vacuum step of a blank, which is the same stack with a layer of HfO₂, less this stack's. The learned potential is poor for open 4f shells, so it melted La in place of Nd, and only the DFT relaxation tells the two apart. There Nd is trivalent, with its 4f electrons held in the core, so their levels are left out of the gap. The learned potential is poor for open 4f shells, so it melted Y in place of Sm, and only the DFT relaxation tells the two apart. There Sm is trivalent, with its 4f electrons held in the core, so their levels are left out of the gap.", "check_against_measurements": "This method missed its check: for six elements, differences between mean shifts were 0.32 V off, where 0.25 was allowed and predicting no change gives 0.44. That supports a large change's direction, and not its size. The other quantities are unchecked. No measured shift was compared for Nd. No measured shift was compared for Sm.", "limits": "There is no silicon channel, gate metal or fixed charge, and the layer was put at the interface by hand. The potentials have no explicit long-range electrostatics. PET-MAD's energies favour large dipoles more than r²SCAN's do, so it probably exaggerates differences between layers. The slab's free faces can set its gap. The melt's height is fixed by an assumed volume for each oxide, which the added thickness mostly repeats.", "note": "This is one small glass. Its step scatters from glass to glass by 0.6 to 1.2 V, depending on the layer, so only the mean of many is a prediction. A state's shares are as our DFT code divides it among the atoms, and another division would give other shares.", "caution": "Some of these results are doubtful; see the notes after them.", "zero_of_the_shifts": "The blank only adds HfO₂ to HfO₂, which should shift nothing, yet its vacuum step lies 0.26 ± 0.05 V from that of the stack with no layer, for an unknown cause. So the zero of these shifts is unsure by about that much, and those from the blank were mostly more negative than the measured ones.", "threshold_shift_of_all_cells_V": {"mean": -0.48, "standard_error": 0.07, "cells": 128, "mean_from_the_stack_with_no_layer": -0.215}, "r2SCAN": {"vacuum_step_hafnia_less_silica_eV": 1.229, "slab_gap_eV": 2.659, "highest_filled_state_shares": {"O": 0.95, "Si": 0.0, "Hf": 0.05, "Sm": 0.0, "Nd": 0.0}, "lowest_empty_state_shares": {"O": 0.6, "Si": 0.37, "Hf": 0.0, "Sm": 0.0, "Nd": 0.02}, "threshold_shift_V": -2.195, "largest_force_left_eV_per_angstrom": 0.314, "dopants": {"Nd": {"effective_coordination_number": 4.61, "oxygen_bond_angstrom": 2.335, "share_of_its_oxygens_on_Si": 0.69, "share_of_its_oxygens_on_Hf": 0.41}, "Sm": {"effective_coordination_number": 5.52, "oxygen_bond_angstrom": 2.33, "share_of_its_oxygens_on_Si": 1.0, "share_of_its_oxygens_on_Hf": 0.09}}, "Si_O_Si_bridges": 38, "oxygens_on_one_Si": 20, "O_O_bonds": 0}, "HSE06_on_that_structure": {"vacuum_step_hafnia_less_silica_eV": 1.253, "slab_gap_eV": 3.529}, "structure_from_the_learned_potentials": {"cell_angstrom": [10.5, 10.5, 29.0], "elements": "O Si Si Si O O O Si O O O O O O O Si O O Si Si O O Si O O Si O O Si O Si O Si O Si O O O Si O O O O O Si Si O O O Si O O O O Si O O Si O O O O O Si O Si O Si Si Si O O O O Hf O O O Hf Hf O Hf O Hf Hf O O Hf O O O O Hf O O O O Hf Hf O O O Hf O O Hf O O O O Hf O Hf Hf O O Hf Hf Hf O O O O O O O O O Hf O O Hf Hf Hf Hf O O O O Hf O O O O O Sm O Nd Nd O O O Nd O O O Nd O Sm O Nd O O Nd", "tags": "00010101100101010011101101110001011110000001000010010101011110101100010112121211111222221212111212222222112122211212121121221211112122121122211111111111111111111111", "positions_angstrom": [[7.743, 0.365, 5.408], [9.655, 6.299, 8.027], [7.18, 1.645, 6.283], [7.92, 10.476, 11.466], [1.966, 5.513, 5.61], [3.965, 9.636, 10.76], [10.245, 7.582, 7.242], [2.496, 9.62, 10.163], [2.074, 0.77, 10.626], [6.762, 8.245, 5.214], [7.498, 1.3, 7.861], [0.085, 2.61, 10.396], [8.402, 5.485, 7.376], [8.65, 4.224, 11.157], [0.429, 5.288, 7.948], [0.749, 3.669, 13.472], [3.124, 0.401, 6.634], [3.268, 7.054, 7.372], [1.34, 1.031, 14.999], [4.958, 6.259, 11.084], [5.092, 0.39, 14.669], [9.973, 4.476, 5.657], [4.395, 4.263, 13.155], [4.825, 4.717, 11.628], [5.882, 6.712, 7.201], [3.674, 6.945, 13.614], [9.055, 9.474, 12.021], [8.402, 1.515, 11.287], [1.796, 0.036, 7.504], [5.55, 1.588, 6.084], [4.544, 6.226, 7.959], [2.642, 8.098, 13.967], [3.195, 3.532, 8.051], [9.606, 6.601, 9.603], [9.975, 6.297, 13.944], [1.465, 4.287, 12.191], [3.966, 2.73, 13.21], [1.057, 1.199, 8.399], [6.973, 10.341, 8.41], [4.412, 6.795, 5.074], [4.245, 4.676, 7.577], [9.366, 8.758, 5.222], [4.045, 2.17, 8.16], [6.396, 6.874, 11.158], [7.913, 9.271, 5.803], [8.308, 4.665, 5.979], [7.144, 5.593, 5.175], [2.264, 9.379, 8.55], [2.378, 3.406, 9.517], [2.872, 6.86, 5.795], [5.365, 10.351, 8.052], [4.361, 6.311, 9.559], [7.734, 9.245, 7.451], [7.336, 1.739, 14.742], [6.051, 6.814, 5.589], [10.439, 6.644, 12.39], [7.751, 3.126, 5.953], [9.33, 2.811, 11.426], [1.343, 2.666, 14.614], [10.308, 0.669, 15.439], [2.354, 0.67, 16.196], [1.903, 3.441, 7.039], [1.534, 8.54, 10.931], [0.908, 4.65, 6.516], [3.298, 5.348, 13.767], [6.701, 0.361, 14.239], [0.64, 10.018, 6.533], [0.274, 8.526, 6.042], [4.538, 0.976, 7.202], [1.414, 2.009, 9.757], [1.712, 7.989, 5.404], [9.93, 2.817, 12.966], [8.342, 6.081, 13.811], [2.222, 5.753, 22.105], [9.974, 2.289, 19.704], [10.195, 2.258, 21.898], [1.027, 2.254, 18.242], [2.223, 9.254, 22.107], [4.981, 2.225, 19.804], [4.655, 5.769, 19.802], [6.135, 4.001, 20.274], [9.944, 5.751, 19.786], [3.232, 9.083, 17.988], [3.689, 9.252, 23.505], [6.353, 0.509, 22.403], [7.468, 2.261, 22.106], [4.94, 5.759, 21.921], [6.353, 7.507, 22.403], [8.954, 0.615, 19.887], [4.984, 0.506, 23.878], [3.62, 3.87, 19.766], [7.799, 4.01, 23.922], [9.822, 9.349, 19.798], [8.491, 9.058, 18.209], [0.81, 5.808, 18.22], [7.466, 9.259, 22.108], [6.01, 5.737, 18.356], [3.688, 2.252, 23.505], [8.945, 2.258, 23.486], [10.238, 7.508, 23.852], [7.797, 0.51, 23.921], [10.194, 5.757, 21.898], [3.688, 5.753, 23.503], [4.94, 9.258, 21.922], [0.837, 7.516, 20.254], [1.934, 0.375, 18.27], [2.54, 7.502, 23.921], [3.651, 0.747, 19.238], [2.541, 4.003, 23.921], [4.984, 7.504, 23.878], [1.109, 0.503, 22.386], [0.646, 9.204, 18.107], [2.07, 7.502, 18.684], [1.109, 4.003, 22.383], [5.854, 8.948, 18.18], [2.54, 0.502, 23.926], [6.785, 5.892, 15.131], [8.945, 5.757, 23.485], [2.137, 4.146, 18.419], [8.827, 2.682, 17.908], [10.239, 4.004, 23.854], [8.808, 7.497, 20.111], [10.236, 0.507, 23.854], [4.984, 4.006, 23.879], [6.053, 7.518, 20.281], [4.941, 2.26, 21.922], [5.934, 0.474, 20.316], [3.817, 7.031, 11.949], [4.715, 9.33, 19.748], [3.289, 5.934, 18.241], [2.223, 2.251, 22.107], [7.324, 7.425, 18.648], [1.108, 7.504, 22.383], [8.944, 9.257, 23.486], [7.385, 4.101, 18.536], [7.468, 5.758, 22.106], [7.098, 7.341, 16.408], [0.867, 4.046, 20.202], [7.799, 7.507, 23.92], [6.353, 4.008, 22.404], [10.194, 9.257, 21.898], [5.94, 2.588, 18.077], [0.983, 0.378, 20.149], [5.091, 7.105, 14.45], [1.703, 0.25, 13.603], [0.634, 8.918, 12.902], [5.643, 4.43, 14.183], [4.987, 8.869, 16.15], [3.896, 0.525, 12.572], [7.241, 9.579, 15.017], [10.339, 7.638, 14.723], [8.813, 3.994, 20.043], [9.202, 9.139, 16.199], [7.286, 10.084, 9.981], [3.212, 3.44, 16.915], [3.543, 7.601, 20.092], [1.427, 5.93, 10.643], [6.66, 0.119, 12.578], [8.378, 6.3, 11.369], [8.562, 5.793, 18.25], [9.116, 2.815, 15.754], [7.259, 4.331, 16.257], [0.099, 4.876, 14.44], [4.978, 2.729, 15.95]]}, "structure_after_r2SCAN": {"cell_angstrom": [10.5, 10.5, 29.0], "elements": "O Si Si Si O O O Si O O O O O O O Si O O Si Si O O Si O O Si O O Si O Si O Si O Si O O O Si O O O O O Si Si O O O Si O O O O Si O O Si O O O O O Si O Si O Si Si Si O O O O Hf O O O Hf Hf O Hf O Hf Hf O O Hf O O O O Hf O O O O Hf Hf O O O Hf O O Hf O O O O Hf O Hf Hf O O Hf Hf Hf O O O O O O O O O Hf O O Hf Hf Hf Hf O O O O Hf O O O O O Sm O Nd Nd O O O Nd O O O Nd O Sm O Nd O O Nd", "tags": "00010101100101010011101101110001011110000001000010010101011110101100010112121211111222221212111212222222112122211212121121221211112122121122211111111111111111111111", "positions_angstrom": [[7.743, 0.365, 5.408], [9.655, 6.299, 8.027], [7.18, 1.645, 6.283], [7.914, 10.573, 11.39], [1.966, 5.513, 5.61], [3.985, 9.672, 10.664], [10.245, 7.582, 7.242], [2.492, 9.689, 10.16], [2.123, 0.851, 10.575], [6.762, 8.245, 5.214], [7.498, 1.3, 7.861], [0.052, 2.654, 10.291], [8.402, 5.485, 7.376], [8.505, 4.259, 10.897], [0.429, 5.288, 7.948], [0.67, 3.833, 13.277], [3.124, 0.401, 6.634], [3.268, 7.054, 7.372], [1.551, 1.165, 14.673], [4.943, 6.579, 11.067], [5.065, 0.553, 14.432], [9.973, 4.476, 5.657], [4.506, 4.475, 13.148], [5.186, 5.122, 11.789], [5.882, 6.712, 7.201], [3.594, 7.053, 13.596], [9.039, 9.638, 12.014], [8.341, 1.603, 11.107], [1.796, 0.036, 7.504], [5.55, 1.588, 6.084], [4.544, 6.226, 7.959], [2.503, 8.109, 14.034], [3.195, 3.532, 8.051], [9.598, 6.653, 9.585], [9.812, 6.398, 13.896], [1.38, 4.483, 12.024], [4.077, 2.962, 12.95], [1.057, 1.199, 8.399], [6.973, 10.341, 8.41], [4.412, 6.795, 5.074], [4.245, 4.676, 7.577], [9.366, 8.758, 5.222], [4.045, 2.17, 8.16], [6.29, 7.376, 10.952], [7.913, 9.271, 5.803], [8.308, 4.665, 5.979], [7.144, 5.593, 5.175], [2.264, 9.379, 8.55], [2.396, 3.417, 9.496], [2.872, 6.86, 5.795], [5.365, 10.351, 8.052], [4.338, 6.324, 9.553], [7.734, 9.245, 7.451], [7.334, 1.981, 14.454], [6.051, 6.814, 5.589], [10.292, 6.796, 12.356], [7.751, 3.126, 5.953], [9.253, 2.908, 11.248], [1.285, 2.775, 14.351], [10.576, 0.487, 14.92], [2.574, 0.984, 15.899], [1.903, 3.441, 7.039], [1.481, 8.67, 10.927], [0.908, 4.65, 6.516], [3.284, 5.451, 13.652], [6.689, 0.582, 14.071], [0.64, 10.018, 6.533], [0.274, 8.526, 6.042], [4.538, 0.976, 7.202], [1.407, 2.066, 9.725], [1.712, 7.989, 5.404], [9.844, 2.974, 12.785], [8.184, 6.187, 13.76], [2.303, 5.906, 21.75], [10.041, 2.426, 19.383], [10.276, 2.411, 21.543], [1.046, 2.39, 17.864], [2.304, 9.407, 21.753], [5.047, 2.401, 19.457], [4.766, 5.92, 19.378], [6.207, 4.206, 19.866], [10.008, 5.91, 19.468], [3.268, 9.271, 17.588], [3.77, 9.405, 23.15], [6.434, 0.662, 22.048], [7.549, 2.413, 21.751], [5.022, 5.911, 21.566], [6.434, 7.66, 22.048], [9.049, 0.767, 19.673], [5.065, 0.659, 23.523], [3.697, 4.012, 19.351], [7.88, 4.162, 23.567], [9.9, 9.504, 19.489], [8.492, 9.295, 18.005], [0.847, 5.991, 17.882], [7.547, 9.412, 21.753], [6.039, 5.872, 17.734], [3.77, 2.405, 23.15], [9.026, 2.41, 23.131], [10.319, 7.661, 23.498], [7.878, 0.663, 23.566], [10.275, 5.91, 21.543], [3.769, 5.905, 23.148], [5.021, 9.411, 21.567], [0.918, 7.693, 19.894], [1.964, 0.543, 17.95], [2.622, 7.655, 23.566], [3.727, 0.936, 18.842], [2.622, 4.156, 23.566], [5.065, 7.657, 23.523], [1.19, 0.656, 22.031], [0.663, 9.404, 17.728], [2.138, 7.671, 18.326], [1.19, 4.155, 22.028], [5.886, 9.102, 17.878], [2.621, 0.655, 23.571], [6.732, 5.992, 15.299], [9.026, 5.909, 23.13], [2.159, 4.342, 18.075], [8.847, 2.681, 17.616], [10.32, 4.157, 23.499], [8.891, 7.658, 19.81], [10.317, 0.66, 23.499], [5.065, 4.159, 23.524], [6.121, 7.562, 19.91], [5.022, 2.412, 21.567], [5.986, 0.637, 19.954], [3.698, 7.194, 11.908], [4.745, 9.534, 19.407], [3.34, 6.1, 17.909], [2.304, 2.404, 21.752], [7.414, 7.614, 18.35], [1.189, 7.656, 22.028], [9.026, 9.41, 23.131], [7.502, 4.19, 18.171], [7.549, 5.911, 21.751], [7.315, 7.644, 16.168], [0.933, 4.196, 19.852], [7.88, 7.66, 23.565], [6.434, 4.161, 22.049], [10.275, 9.41, 21.543], [5.923, 2.762, 17.672], [1.094, 0.525, 19.804], [5.028, 7.258, 14.387], [2.111, 0.439, 13.325], [0.62, 9.157, 13.036], [5.559, 4.513, 14.371], [5.012, 9.079, 15.873], [4.12, 0.806, 12.249], [7.246, 9.852, 14.894], [10.22, 7.692, 14.726], [8.888, 4.117, 19.694], [9.179, 9.304, 15.994], [7.298, 10.075, 9.946], [3.028, 3.744, 16.446], [3.621, 7.778, 19.706], [1.315, 6.263, 10.684], [6.611, 0.267, 12.423], [8.162, 6.358, 11.342], [8.587, 5.947, 18.005], [9.172, 2.848, 15.456], [7.705, 4.472, 16.014], [-0.017, 4.958, 14.307], [4.72, 2.692, 15.74]]}, "notes_on_the_results": {"known_limit": "Where our DFT code holds a lanthanide's 4f shell in the core, it uses pslibrary's PAW files with an added f projector. That projector was set by agreement with VASP, so a repeat in VASP isn't wholly independent. "}, "run_times": ["melt and quench of 2 cells with the learned potential PET-MAD, 64 runs (164 atoms): 2,916 to 4,838 s each on 4 vCPUs (AMD EPYC, Intel Xeon).", "r²SCAN relaxation in our DFT code, 128 runs (164 atoms): 154 to 1,115 s each on 16 vCPUs (AMD EPYC, Intel Xeon).", "HSE06 single point in our DFT code, 4 runs (164 atoms): 474 to 1,267 s each on 16 vCPUs (AMD EPYC, Intel Xeon)."]}